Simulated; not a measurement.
{"formula": "Ni4PtSn", "space_group": "P6/mmm", "property": "plasma frequency and Fermi velocity", "method": {"name": "r²SCAN", "program": "The DFT code and BoltzTraP2 26.3.1", "known_error": "In our tests on 28 metals, its plasma frequencies missed the measured ones by 13% in the median and were mostly too high, most of all in the magnets Fe and FeSn, at 1.7 and 2.6 times the measured."}, "notes": ["BoltzTraP2 interpolated the bands from 1300 irreducible k-points. The sums over the Fermi surface are at 300 K, without spin–orbit coupling. The plasma frequency is Drude's, unscreened. All electrons are taken to have one mean free path λ, which isn't calculated. Correlations that make electrons heavier are left out.", "These are the figures of the magnetic order that is given, and can change much with that order.", "The remaining notes are on the crystal's structure and ground state.", "r²SCAN can give a metal moments that are too large, or that the real one lacks, and can choose the wrong order."], "structure": {"cell": {"a": 4.119, "c": 5.266}, "sites": [["Ni", "4h", "1/3", "2/3", 0.2386], ["Pt", "1a", 0, 0, 0], ["Sn", "1b", 0, 0, 0.5]], "relaxed_in": "r²SCAN", "starting_structure": "a calculated one from the Alexandria database"}, "values": {"plasma_frequency_eV": 4.66, "rms_fermi_velocity_1e5_m_per_s": 2.95, "resistivity_times_mean_free_path_1e-16_ohm_m2": 8.71, "lowest_plasma_frequency_eV": 4.53, "highest_plasma_frequency_eV": 4.72, "resistivity_times_mean_free_path_along_best_axis_1e-16_ohm_m2": 8.32, "resistivity_times_mean_free_path_along_worst_axis_1e-16_ohm_m2": 9.61, "spin_polarisation_of_current_percent": 31}, "ground_state": {"method": "r²SCAN", "program": "dft", "energy_above_hull_meV_per_atom": 131, "magnetic_order": "ferromagnetic"}, "notes_on_the_results": {"notes": ["The plasma frequency is 4.72 eV in the ab plane and 4.53 along c, with a root mean square of 4.66.", "The resistivity times λ is 8.32 × 10⁻¹⁶ Ω m² in the ab plane and 9.61 along c, with a harmonic mean of 8.71.", "The mean plasma frequency is 3.76 eV for the majority spin and 2.74 eV for the minority spin, which add in squares. In these sums the two spins have 0.21 and 1.02 states per eV and atom, with root-mean-square velocities of 5.70 and 1.91 × 10⁵ m/s. With one relaxation time, the current's spin polarisation is 31%, in favour of the majority spin."]}, "run_times": {"this_property": ["r²SCAN single point with band energies (6 atoms, 1,440 k-points, bands at 80 k-points, spin-polarised): 48 s on 4 vCPUs (Intel Xeon).", "r²SCAN single point with band energies, 7 runs (6 atoms, 1,440 k-points, spin-polarised): from 8 s (bands at 650 k-points) to 34 s (bands at 320 k-points) on 16 vCPUs, summing to 2.4 min.", "BoltzTraP2, band interpolation and Boltzmann transport, 4 runs (6 atoms, 11 bands): from 18 s (210 irreducible k-points) to 41 s (1,300 irreducible k-points) on 4 vCPUs (AMD EPYC), summing to 1.7 min.", "Together these used 48 vCPU-minutes."]}}